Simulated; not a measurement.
{"formula": "Ca2NiFeN2", "space_group": "Pmmm", "property": "Bader charges", "method": {"name": "r²SCAN, with Bader's analysis of the density", "program": "our DFT code", "known_error": "In our tests on over 100 crystals, our DFT code's and VASP's mean charges of an element differed by 0.01 e in the median, and by about 0.3 e at most, in perchlorates, where our DFT code's match a calculation with all the electrons."}, "notes": ["Sites are numbered by element in the order of the structure's list, and are given only where an element's atoms differ by 0.05 e or more.", "A range is over the atoms of one site, which the magnetic order or its distortion makes unlike.", "A Bader charge is not an oxidation state: in a salt it's usually smaller, and in an alloy it also counts how the atoms share the space.", "Our own script averages the atoms' charges, and gives any maximum of the density on a bond between two like atoms of a non-metal or metalloid to those atoms.", "Electrons between the atoms, as in an electride, count as an atom's unless the density has a maximum there.", "The remaining notes are on the crystal's structure and ground state.", "r²SCAN can give a metal moments that are too large, or that the real one lacks, and can choose the wrong order."], "caution": "The crystal's structure or ground state is in some doubt; see the notes after the results.", "structure": {"cell": {"a": 3.534, "b": 3.644, "c": 7.039}, "sites": [["Ca", "2q", 0, 0, 0.2468], ["Ni", "1f", 0.5, 0.5, 0], ["Fe", "1h", 0.5, 0.5, 0.5], ["N", "1d", 0.5, 0, 0.5], ["N", "1e", 0, 0.5, 0]], "relaxed_in": "r²SCAN", "starting_structure": "a calculated one from the Open Quantum Materials Database"}, "values": {"mean_charges_e": {"Ca": 1.43, "Ni": 0.07, "Fe": 0.29, "N": -1.61}, "charges_of_unlike_sites_e": {"Ni": {"from": 0.03, "to": 0.1}, "N1": -1.69, "N2": -1.52}, "mean_basin_volumes_Å3": {"Ca": 12.7, "Ni": 18.2, "Fe": 18.5, "N": 14.3}}, "ground_state": {"method": "r²SCAN", "program": "our DFT code", "energy_above_hull_meV_per_atom": 29, "magnetic_order": "antiferromagnetic"}, "notes_on_the_results": {"notes": ["The remaining notes are on the crystal's structure and ground state.", "The ground state's bands, in r²SCAN, touch or overlap only slightly, and that functional can close a real gap."]}, "run_times": {"this_property": ["Our DFT code, r²SCAN single point with Bader charges (24 atoms, 384 k-points, spin-polarised): 1.9 min on 16 vCPUs (AMD EPYC)."]}}